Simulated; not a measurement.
{"material": "amorphous MgO on SiGe", "family": "amorphous insulators on silicon, germanium and other cubic channels", "design": {"channel": "SiGe", "host": "Mg", "guest": null, "share": 0.3, "nitrogen": 0}, "what": "one periodic stack of amorphous MgO and SiGe(001), with two interfaces", "formula": "Mg76Ge44O92Si44", "method": "A stack is periodic, with two abrupt interfaces on SiGe(001), and has no native oxide, interlayer, hydrogen or fixed charge. The insulator has just enough extra anions to take the electrons of the faces' cut bonds. The channel is an unstrained, ordered cell of eight atoms, and not a random alloy. The insulator was melted and quenched between the faces by the learned potential PET-MAD, with every mass set to 25 u, under restraints that keep the channel whole, its back bonds free of anions, the anions apart and the film unpolarised. Then r²SCAN relaxed it for up to about eight steps at one k-point, with the channel's inner planes held, and lined up the two sides by the potentials at their atoms. The insulator's edges are medians over 6 cells of the glass alone, which PET-MAD quenched and r²SCAN relaxed. They are from PBE0 with 1/ε∞ of exact exchange, in one snapshot of PET-MAD's zero-point and 300 K vibrations. The channel's edges are HSE06's at r²SCAN's lattice, with the valence edge raised as spin–orbit coupling raises r²SCAN's. The code is our DFT code, but for the channel's lattice and spin–orbit shift and the glass's ε∞, which are VASP's.", "check_against_measurements": {"summary": "This method failed its check, against internal photoemission from one group on 12 channels and photoemission from seven groups on silicon. Between channels, a change in the insulator's conduction edge over the channel's valence edge was 0.68 eV off (root mean square), where 0.5 was allowed and predicting no change gives 0.70. A change of insulator was 0.69 eV off for electrons, against 0.64, and 0.87 for holes, against 0.92. Without silica, both were about twice as far off as predicting no change. Against internal photoemission, the conduction edges of insulators other than silica lay 0.5 eV too low on silicon, on average, and 0.5 eV too high on germanium. Barriers for holes were 0.7 eV too high on average, and Al₂O₃'s and HfO₂'s on silicon 0.9 to 2.3 eV too high. Nine of the alloy channels weren't compared, SiGe among them. The channel's gap, which the barrier for electrons subtracts, is unchecked, as are the density, the permittivity and the bonds.", "properties": {}}, "caveats": ["The potential feels no long-range field, and it sets where the ions near the interface end up, and so the interface's dipole. Melting eight pairs again in r²SCAN moved their mean barriers by up to 0.7 eV, and the standard errors leave that out.", "A stack has a gap if r²SCAN gives it over 0.3 eV at its one k-point. The others are averaged in, and the mean is unsound if they are the majority.", "By our own rule, a cell is partly crystallised if its cations' strongest Bragg peak is over half a perfect crystal's. Glassy ones have 0.15 to 0.4 of it, and some lie between.", "The hybrid's gaps of these glasses can miss those of real films by about 2 eV either way. Silica's is 9.9 eV against a measured 8.9 (Afanas'ev and Stesmans, 2000)."], "this_stack": {"electron_barrier_ev": 1.261, "hole_barrier_ev": 3.518, "r2scan_gap_at_one_k_point_ev": 0.945}, "mean_of_all_stacks": {"electron_barrier_ev": 1.804, "hole_barrier_ev": 2.976, "percent_with_a_gap": 90.0}, "partly_crystallised": false, "strongest_bragg_peak_of_the_cations": 0.255, "mean_atom_of_the_channel_faces": {"bonds_to_insulator_anions": 2.125, "bonds_to_insulator_cations": 0.125, "bonds_along_the_face": 0.0, "share_with_under_four_bonds": 0.0}, "largest_force_left_ev_angstrom": 0.154, "quench_ps": 14.1, "structure_from_learned_potential": {"lattice_angstrom": [[11.106, 0.0, 0.0], [0.0, 11.106, 0.0], [0.0, 0.0, 31.682]], "sites_fractional": [["Si", 0.9842, 0.9697, 0.4404], ["Ge", 0.2898, 0.272, 0.4365], ["Si", 0.0629, 0.4914, 0.465], ["Ge", 0.2292, 0.7341, 0.4373], ["Si", 0.5275, 0.023, 0.4384], ["Ge", 0.7375, 0.2366, 0.4282], ["Si", 0.5025, 0.4763, 0.4438], ["Ge", 0.7687, 0.7634, 0.4366], ["Si", 0.1234, 0.3836, 0.4011], ["Ge", 0.3914, 0.1248, 0.3924], ["Si", 0.1116, 0.8668, 0.3925], ["Ge", 0.3912, 0.6232, 0.3997], ["Si", 0.617, 0.378, 0.3905], ["Ge", 0.8921, 0.1188, 0.3945], ["Si", 0.6251, 0.8781, 0.3951], ["Ge", 0.8993, 0.6094, 0.3995], ["Si", 0.0102, 0.2552, 0.3529], ["Ge", 0.246, 0.9998, 0.3526], ["Si", 0.9952, 0.7426, 0.3494], ["Ge", 0.2503, 0.5039, 0.354], ["Si", 0.5037, 0.2508, 0.3476], ["Ge", 0.7504, 0.0021, 0.3507], ["Si", 0.5042, 0.7512, 0.3523], ["Ge", 0.7524, 0.5089, 0.3521], ["Si", 0.1223, 0.125, 0.3067], ["Ge", 0.3778, 0.375, 0.3067], ["Si", 0.1223, 0.625, 0.3067], ["Ge", 0.3778, 0.875, 0.3067], ["Si", 0.6223, 0.125, 0.3067], ["Ge", 0.8778, 0.375, 0.3067], ["Si", 0.6223, 0.625, 0.3067], ["Ge", 0.8778, 0.875, 0.3067], ["Si", 0.0027, 0.0, 0.2629], ["Ge", 0.2472, 0.25, 0.2629], ["Si", 0.0027, 0.5, 0.2629], ["Ge", 0.2472, 0.75, 0.2629], ["Si", 0.5027, 0.0, 0.2629], ["Ge", 0.7472, 0.25, 0.2629], ["Si", 0.5027, 0.5, 0.2629], ["Ge", 0.7472, 0.75, 0.2629], ["Si", 0.1223, 0.375, 0.2191], ["Ge", 0.3778, 0.125, 0.2191], ["Si", 0.1223, 0.875, 0.2191], ["Ge", 0.3778, 0.625, 0.2191], ["Si", 0.6223, 0.375, 0.2191], ["Ge", 0.8778, 0.125, 0.2191], ["Si", 0.6223, 0.875, 0.2191], ["Ge", 0.8778, 0.625, 0.2191], ["Si", 0.0027, 0.25, 0.1753], ["Ge", 0.2472, 0.0, 0.1753], ["Si", 0.0027, 0.75, 0.1753], ["Ge", 0.2472, 0.5, 0.1753], ["Si", 0.5027, 0.25, 0.1753], ["Ge", 0.7472, 0.0, 0.1753], ["Si", 0.5027, 0.75, 0.1753], ["Ge", 0.7472, 0.5, 0.1753], ["Si", 0.1223, 0.125, 0.1315], ["Ge", 0.3778, 0.375, 0.1315], ["Si", 0.1223, 0.625, 0.1315], ["Ge", 0.3778, 0.875, 0.1315], ["Si", 0.6223, 0.125, 0.1315], ["Ge", 0.8778, 0.375, 0.1315], ["Si", 0.6223, 0.625, 0.1315], ["Ge", 0.8778, 0.875, 0.1315], ["Si", 0.0078, 0.9975, 0.0853], ["Ge", 0.2414, 0.254, 0.0869], ["Si", 0.9998, 0.506, 0.0861], ["Ge", 0.2433, 0.7497, 0.0862], ["Si", 0.5063, 0.004, 0.0882], ["Ge", 0.7464, 0.2466, 0.0874], ["Si", 0.5114, 0.4967, 0.0886], ["Ge", 0.7485, 0.7487, 0.0857], ["Si", 0.1262, 0.3889, 0.0407], ["Ge", 0.377, 0.1271, 0.0474], ["Si", 0.1153, 0.8644, 0.0372], ["Ge", 0.3976, 0.6357, 0.0486], ["Si", 0.6221, 0.3681, 0.0424], ["Ge", 0.8923, 0.1403, 0.0442], ["Si", 0.6356, 0.894, 0.0429], ["Ge", 0.8891, 0.6396, 0.0394], ["Si", 0.9867, 0.283, 0.9979], ["Ge", 0.272, 0.9844, 0.0023], ["Si", 0.9997, 0.7917, 0.975], ["Ge", 0.2948, 0.4955, 0.0028], ["Si", 0.4763, 0.2626, 0.0016], ["Ge", 0.7914, 0.0034, 0.9951], ["Si", 0.494, 0.7853, 0.0053], ["Ge", 0.7655, 0.48, 0.9996], ["Mg", 0.3166, 0.0461, 0.5988], ["O", 0.3428, 0.2127, 0.8892], ["Mg", 0.0986, 0.8604, 0.5196], ["O", 0.3206, 0.8818, 0.6399], ["Mg", 0.7832, 0.6532, 0.9284], ["O", 0.3074, 0.5003, 0.5646], ["O", 0.2861, 0.202, 0.4878], ["O", 0.0864, 0.0694, 0.8849], ["Mg", 0.2047, 0.8228, 0.5995], ["Mg", 0.8805, 0.4711, 0.6065], ["O", 0.9864, 0.0203, 0.7825], ["O", 0.3244, 0.8323, 0.8933], ["O", 0.5443, 0.6839, 0.8836], ["Mg", 0.64, 0.3682, 0.5755], ["O", 0.8352, 0.5018, 0.7651], ["O", 0.0417, 0.5108, 0.8174], ["O", 0.7509, 0.0315, 0.8407], ["O", 0.424, 0.7347, 0.5509], ["Mg", 0.5896, 0.1138, 0.5928], ["O", 0.5613, 0.9966, 0.9013], ["Mg", 0.6757, 0.7284, 0.8432], ["Mg", 0.1676, 0.9157, 0.8841], ["Mg", 0.1628, 0.6625, 0.7142], ["O", 0.7383, 0.2707, 0.7748], ["Mg", 0.4915, 0.8279, 0.9139], ["O", 0.1316, 0.7, 0.5634], ["Mg", 0.7612, 0.4611, 0.4979], ["Mg", 0.86, 0.5592, 0.8246], ["O", 0.59, 0.522, 0.4815], ["O", 0.8814, 0.3925, 0.6621], ["O", 0.1875, 0.3092, 0.6518], ["O", 0.937, 0.8857, 0.5511], ["Mg", 0.6481, 0.1592, 0.9208], ["Mg", 0.8283, 0.9302, 0.7946], ["O", 0.2698, 0.964, 0.8126], ["O", 0.6424, 0.4473, 0.7122], ["Mg", 0.0618, 0.3606, 0.8512], ["O", 0.2699, 0.2134, 0.5691], ["O", 0.3904, 0.3917, 0.4617], ["Mg", 0.9378, 0.7322, 0.6675], ["Mg", 0.3045, 0.4874, 0.6822], ["Mg", 0.7703, 0.2113, 0.8319], ["O", 0.1207, 0.6157, 0.8953], ["Mg", 0.4634, 0.2416, 0.7628], ["Mg", 0.9737, 0.7533, 0.5878], ["Mg", 0.236, 0.1722, 0.6856], ["O", 0.6583, 0.2739, 0.8758], ["O", 0.5572, 0.2349, 0.5447], ["O", 0.0859, 0.8012, 0.8406], ["Mg", 0.014, 0.4986, 0.7577], ["O", 0.8404, 0.882, 0.6561], ["Mg", 0.0322, 0.1238, 0.83], ["Mg", 0.9245, 0.0679, 0.5595], ["O", 0.6865, 0.5129, 0.9494], ["Mg", 0.113, 0.8886, 0.7879], ["Mg", 0.7523, 0.9294, 0.605], ["Mg", 0.4925, 0.0563, 0.68], ["Mg", 0.6949, 0.1728, 0.5135], ["O", 0.7067, 0.7425, 0.4881], ["O", 0.6735, 0.8026, 0.5716], ["Mg", 0.1563, 0.54, 0.5967], ["O", 0.6702, 0.5354, 0.8314], ["O", 0.8834, 0.8812, 0.9772], ["Mg", 0.3753, 0.8904, 0.5229], ["O", 0.7458, 0.0454, 0.5535], ["Mg", 0.8235, 0.2328, 0.6444], ["O", 0.9248, 0.241, 0.8587], ["Mg", 0.0152, 0.5018, 0.9238], ["O", 0.1313, 0.4079, 0.4995], ["O", 0.4564, 0.9934, 0.4814], ["Mg", 0.5117, 0.5737, 0.9325], ["O", 0.4699, 0.4098, 0.792], ["O", 0.0238, 0.3256, 0.7332], ["Mg", 0.7082, 0.1366, 0.7365], ["O", 0.6678, 0.7322, 0.7176], ["Mg", 0.3118, 0.3993, 0.9147], ["O", 0.3888, 0.8737, 0.9846], ["O", 0.0227, 0.197, 0.5397], ["O", 0.6561, 0.2576, 0.6253], ["Mg", 0.1602, 0.6314, 0.8367], ["Mg", 0.5855, 0.6666, 0.5268], ["O", 0.5278, 0.1837, 0.9627], ["O", 0.205, 0.8347, 0.7339], ["Mg", 0.5684, 0.5987, 0.6947], ["O", 0.8474, 0.1454, 0.6984], ["O", 0.9477, 0.6653, 0.9541], ["Mg", 0.5849, 0.846, 0.7586], ["O", 0.033, 0.1951, 0.9612], ["O", 0.2549, 0.7984, 0.4887], ["O", 0.6345, 0.1197, 0.4542], ["O", 0.068, 0.0014, 0.4805], ["Mg", 0.235, 0.7076, 0.9262], ["O", 0.1413, 0.618, 0.4653], ["O", 0.7759, 0.2925, 0.4786], ["O", 0.2637, 0.0583, 0.9531], ["O", 0.5547, 0.191, 0.713], ["Mg", 0.4107, 0.7838, 0.6833], ["O", 0.4596, 0.9204, 0.7203], ["Mg", 0.4273, 0.1371, 0.5224], ["Mg", 0.4157, 0.087, 0.9253], ["Mg", 0.056, 0.4074, 0.6729], ["Mg", 0.5083, 0.8479, 0.5989], ["Mg", 0.4482, 0.5644, 0.5997], ["Mg", 0.2771, 0.3574, 0.5266], ["O", 0.8946, 0.3862, 0.9768], ["O", 0.9844, 0.6577, 0.7215], ["O", 0.6057, 0.5431, 0.5737], ["O", 0.8648, 0.6447, 0.618], ["O", 0.1631, 0.5676, 0.6585], ["O", 0.8668, 0.5313, 0.8875], ["Mg", 0.0851, 0.2454, 0.598], ["Mg", 0.5709, 0.0165, 0.8358], ["O", 0.2146, 0.9573, 0.5551], ["O", 0.1367, 0.3659, 0.9087], ["O", 0.0942, 0.8305, 0.9372], ["O", 0.8694, 0.8884, 0.4586], ["Mg", 0.6994, 0.8936, 0.6901], ["O", 0.4721, 0.151, 0.816], ["Mg", 0.9918, 0.1439, 0.7345], ["O", 0.3725, 0.1413, 0.6468], ["O", 0.7896, 0.07, 0.9397], ["Mg", 0.9832, 0.7352, 0.8873], ["O", 0.4592, 0.0036, 0.5665], ["O", 0.299, 0.1787, 0.7436], ["Mg", 0.3238, 0.9857, 0.7539], ["Mg", 0.6576, 0.4359, 0.7773], ["O", 0.3955, 0.6241, 0.7129], ["O", 0.4356, 0.4274, 0.6451], ["Mg", 0.5694, 0.3295, 0.6737], ["Mg", 0.9721, 0.3646, 0.5316], ["O", 0.158, 0.2439, 0.8169], ["Mg", 0.3385, 0.2986, 0.6185], ["Mg", 0.1731, 0.9058, 0.6791], ["Mg", 0.9494, 0.0206, 0.6622], ["O", 0.5274, 0.6973, 0.6402], ["O", 0.21, 0.486, 0.7408], ["Mg", 0.7089, 0.4414, 0.8865], ["O", 0.3355, 0.6393, 0.8184], ["O", 0.0675, 0.8259, 0.6388], ["Mg", 0.4873, 0.5566, 0.8433], ["O", 0.3193, 0.5655, 0.9516], ["O", 0.9301, 0.4987, 0.4856], ["Mg", 0.1605, 0.114, 0.5191], ["O", 0.7114, 0.9653, 0.7479], ["O", 0.9447, 0.132, 0.6161], ["Mg", 0.3608, 0.5423, 0.768], ["O", 0.5408, 0.8495, 0.8172], ["O", 0.4665, 0.4447, 0.8901], ["O", 0.1017, 0.0594, 0.6922], ["Mg", 0.7756, 0.8724, 0.5231], ["O", 0.0389, 0.4167, 0.5889], ["Mg", 0.4875, 0.2965, 0.8549], ["Mg", 0.9406, 0.1447, 0.9116], ["Mg", 0.2962, 0.138, 0.8317], ["Mg", 0.3702, 0.8108, 0.833], ["Mg", 0.7483, 0.946, 0.8955], ["Mg", 0.1854, 0.3143, 0.7622], ["Mg", 0.1761, 0.1875, 0.9212], ["Mg", 0.8144, 0.6689, 0.7469], ["O", 0.8095, 0.7493, 0.8012], ["Mg", 0.823, 0.369, 0.7226], ["O", 0.804, 0.3981, 0.5557], ["O", 0.3777, 0.3604, 0.9815], ["O", 0.8, 0.785, 0.8894], ["O", 0.6083, 0.9765, 0.6396], ["Mg", 0.2718, 0.6481, 0.5278], ["O", 0.5547, 0.7279, 0.9637], ["Mg", 0.6891, 0.6634, 0.6087]]}, "structure_after_r2scan": {"lattice_angstrom": [[11.106, 0.0, 0.0], [0.0, 11.106, 0.0], [0.0, 0.0, 31.682]], "sites_fractional": [["Si", 0.9805, 0.9615, 0.4391], ["Ge", 0.291, 0.262, 0.4378], ["Si", 0.0632, 0.476, 0.4646], ["Ge", 0.2237, 0.7223, 0.4368], ["Si", 0.5289, 0.0106, 0.4365], ["Ge", 0.7323, 0.2272, 0.428], ["Si", 0.4993, 0.4689, 0.4426], ["Ge", 0.7686, 0.7532, 0.4357], ["Si", 0.1255, 0.372, 0.4016], ["Ge", 0.3911, 0.1177, 0.3924], ["Si", 0.1085, 0.8577, 0.3922], ["Ge", 0.3895, 0.6192, 0.3999], ["Si", 0.616, 0.3707, 0.3902], ["Ge", 0.8896, 0.1145, 0.3948], ["Si", 0.6273, 0.8681, 0.3942], ["Ge", 0.8998, 0.6018, 0.3992], ["Si", 0.0073, 0.2514, 0.3527], ["Ge", 0.243, 0.995, 0.3526], ["Si", 0.99, 0.738, 0.3486], ["Ge", 0.2481, 0.4989, 0.3542], ["Si", 0.5001, 0.247, 0.3472], ["Ge", 0.7487, 0.9987, 0.3504], ["Si", 0.5013, 0.7477, 0.3515], ["Ge", 0.75, 0.505, 0.3518], ["Si", 0.1223, 0.125, 0.3067], ["Ge", 0.3778, 0.375, 0.3067], ["Si", 0.1223, 0.625, 0.3067], ["Ge", 0.3778, 0.875, 0.3067], ["Si", 0.6223, 0.125, 0.3067], ["Ge", 0.8778, 0.375, 0.3067], ["Si", 0.6223, 0.625, 0.3067], ["Ge", 0.8778, 0.875, 0.3067], ["Si", 0.0027, 0.0, 0.2629], ["Ge", 0.2472, 0.25, 0.2629], ["Si", 0.0027, 0.5, 0.2629], ["Ge", 0.2472, 0.75, 0.2629], ["Si", 0.5027, 0.0, 0.2629], ["Ge", 0.7472, 0.25, 0.2629], ["Si", 0.5027, 0.5, 0.2629], ["Ge", 0.7472, 0.75, 0.2629], ["Si", 0.1223, 0.375, 0.2191], ["Ge", 0.3778, 0.125, 0.2191], ["Si", 0.1223, 0.875, 0.2191], ["Ge", 0.3778, 0.625, 0.2191], ["Si", 0.6223, 0.375, 0.2191], ["Ge", 0.8778, 0.125, 0.2191], ["Si", 0.6223, 0.875, 0.2191], ["Ge", 0.8778, 0.625, 0.2191], ["Si", 0.0027, 0.25, 0.1753], ["Ge", 0.2472, 0.0, 0.1753], ["Si", 0.0027, 0.75, 0.1753], ["Ge", 0.2472, 0.5, 0.1753], ["Si", 0.5027, 0.25, 0.1753], ["Ge", 0.7472, 0.0, 0.1753], ["Si", 0.5027, 0.75, 0.1753], ["Ge", 0.7472, 0.5, 0.1753], ["Si", 0.1223, 0.125, 0.1315], ["Ge", 0.3778, 0.375, 0.1315], ["Si", 0.1223, 0.625, 0.1315], ["Ge", 0.3778, 0.875, 0.1315], ["Si", 0.6223, 0.125, 0.1315], ["Ge", 0.8778, 0.375, 0.1315], ["Si", 0.6223, 0.625, 0.1315], ["Ge", 0.8778, 0.875, 0.1315], ["Si", 0.0062, 0.9972, 0.0857], ["Ge", 0.2408, 0.2537, 0.0872], ["Si", 0.9976, 0.5056, 0.0859], ["Ge", 0.2408, 0.7508, 0.0866], ["Si", 0.5048, 0.0039, 0.0884], ["Ge", 0.7445, 0.2466, 0.088], ["Si", 0.509, 0.4973, 0.0887], ["Ge", 0.7486, 0.7481, 0.0858], ["Si", 0.1205, 0.3837, 0.0405], ["Ge", 0.3729, 0.1237, 0.0473], ["Si", 0.1105, 0.8625, 0.0372], ["Ge", 0.3913, 0.6329, 0.0487], ["Si", 0.6167, 0.3643, 0.0428], ["Ge", 0.886, 0.1357, 0.0445], ["Si", 0.6302, 0.8894, 0.043], ["Ge", 0.8837, 0.6349, 0.0382], ["Si", 0.9791, 0.2769, 0.998], ["Ge", 0.2659, 0.98, 0.0029], ["Si", 0.9864, 0.7769, 0.9773], ["Ge", 0.2887, 0.49, 0.0037], ["Si", 0.4713, 0.2584, 0.002], ["Ge", 0.7859, 0.9957, 0.996], ["Si", 0.4876, 0.7806, 0.0054], ["Ge", 0.7579, 0.4747, 0.9997], ["Mg", 0.3068, 0.0391, 0.5967], ["O", 0.3307, 0.204, 0.8888], ["Mg", 0.0927, 0.8501, 0.5181], ["O", 0.3148, 0.8661, 0.6387], ["Mg", 0.7681, 0.6446, 0.9275], ["O", 0.2999, 0.4896, 0.5652], ["O", 0.2893, 0.1912, 0.4901], ["O", 0.0729, 0.0588, 0.8852], ["Mg", 0.196, 0.8128, 0.5986], ["Mg", 0.8726, 0.4551, 0.606], ["O", 0.9746, 0.0089, 0.7824], ["O", 0.3125, 0.8211, 0.8936], ["O", 0.5361, 0.6727, 0.8842], ["Mg", 0.6327, 0.3574, 0.5754], ["O", 0.8231, 0.4906, 0.7648], ["O", 0.0288, 0.5014, 0.8176], ["O", 0.7384, 0.0203, 0.8408], ["O", 0.4164, 0.724, 0.55], ["Mg", 0.5804, 0.1023, 0.5921], ["O", 0.5496, 0.9882, 0.9018], ["Mg", 0.6641, 0.7185, 0.8429], ["Mg", 0.1541, 0.9056, 0.8871], ["Mg", 0.1543, 0.6487, 0.7148], ["O", 0.7256, 0.2574, 0.7741], ["Mg", 0.4798, 0.8178, 0.9137], ["O", 0.1242, 0.6884, 0.5632], ["Mg", 0.7579, 0.4539, 0.4969], ["Mg", 0.8471, 0.551, 0.824], ["O", 0.5855, 0.5131, 0.481], ["O", 0.872, 0.375, 0.6613], ["O", 0.1926, 0.3123, 0.6594], ["O", 0.9312, 0.8721, 0.5489], ["Mg", 0.639, 0.1522, 0.9209], ["Mg", 0.816, 0.9181, 0.7948], ["O", 0.2591, 0.9543, 0.812], ["O", 0.6336, 0.433, 0.7114], ["Mg", 0.0492, 0.3505, 0.8506], ["O", 0.2455, 0.2067, 0.5731], ["O", 0.3882, 0.3834, 0.4605], ["Mg", 0.9332, 0.716, 0.6662], ["Mg", 0.2877, 0.4677, 0.6811], ["Mg", 0.7575, 0.2004, 0.8315], ["O", 0.1103, 0.6046, 0.8954], ["Mg", 0.4546, 0.2292, 0.7625], ["Mg", 0.9655, 0.7423, 0.5865], ["Mg", 0.2295, 0.1607, 0.6865], ["O", 0.6469, 0.2651, 0.8755], ["O", 0.5538, 0.2237, 0.5435], ["O", 0.076, 0.7919, 0.8417], ["Mg", 0.0023, 0.4868, 0.7579], ["O", 0.8288, 0.8628, 0.6545], ["Mg", 0.0204, 0.1134, 0.8299], ["Mg", 0.9188, 0.0512, 0.5591], ["O", 0.6753, 0.503, 0.9497], ["Mg", 0.1017, 0.8784, 0.7888], ["Mg", 0.7393, 0.9162, 0.6046], ["Mg", 0.4822, 0.0417, 0.6793], ["Mg", 0.6999, 0.1691, 0.5151], ["O", 0.7066, 0.7291, 0.4873], ["O", 0.6652, 0.79, 0.5704], ["Mg", 0.1468, 0.5293, 0.5964], ["O", 0.6563, 0.5255, 0.8304], ["O", 0.8724, 0.8716, 0.9775], ["Mg", 0.368, 0.8786, 0.5217], ["O", 0.7397, 0.0336, 0.5537], ["Mg", 0.8163, 0.2137, 0.6444], ["O", 0.9122, 0.2307, 0.8583], ["Mg", 0.0012, 0.4926, 0.9231], ["O", 0.1288, 0.3921, 0.4999], ["O", 0.4564, 0.9735, 0.4789], ["Mg", 0.5004, 0.5636, 0.9333], ["O", 0.4573, 0.3987, 0.7908], ["O", 0.0089, 0.3118, 0.7333], ["Mg", 0.6983, 0.122, 0.7359], ["O", 0.652, 0.7183, 0.7176], ["Mg", 0.298, 0.3924, 0.9142], ["O", 0.3826, 0.8697, 0.9854], ["O", 0.0102, 0.1826, 0.5374], ["O", 0.649, 0.2434, 0.6246], ["Mg", 0.1474, 0.6212, 0.8369], ["Mg", 0.5807, 0.6573, 0.5265], ["O", 0.5183, 0.1809, 0.962], ["O", 0.1916, 0.8224, 0.7344], ["Mg", 0.5549, 0.5816, 0.6939], ["O", 0.8367, 0.1222, 0.697], ["O", 0.9334, 0.656, 0.9518], ["Mg", 0.571, 0.8343, 0.7584], ["O", 0.022, 0.189, 0.9608], ["O", 0.2469, 0.7877, 0.4882], ["O", 0.631, 0.1097, 0.455], ["O", 0.0649, 0.9919, 0.4793], ["Mg", 0.2223, 0.6976, 0.9268], ["O", 0.1441, 0.6015, 0.4655], ["O", 0.7727, 0.2854, 0.4778], ["O", 0.2538, 0.0506, 0.9532], ["O", 0.5444, 0.1762, 0.7123], ["Mg", 0.4043, 0.7682, 0.6823], ["O", 0.4459, 0.9072, 0.7197], ["Mg", 0.4389, 0.1187, 0.5165], ["Mg", 0.4058, 0.0816, 0.9258], ["Mg", 0.0447, 0.3963, 0.6734], ["Mg", 0.4964, 0.835, 0.5984], ["Mg", 0.4413, 0.5526, 0.5998], ["Mg", 0.2703, 0.3428, 0.5295], ["O", 0.8846, 0.3785, 0.9774], ["O", 0.9729, 0.6443, 0.7207], ["O", 0.5992, 0.5317, 0.5736], ["O", 0.8596, 0.6295, 0.6163], ["O", 0.1506, 0.5619, 0.6578], ["O", 0.8521, 0.5221, 0.8867], ["Mg", 0.0738, 0.2299, 0.5954], ["Mg", 0.5584, 0.0053, 0.836], ["O", 0.2059, 0.947, 0.5544], ["O", 0.1239, 0.356, 0.9082], ["O", 0.0841, 0.8177, 0.9397], ["O", 0.8645, 0.8819, 0.4575], ["Mg", 0.6914, 0.879, 0.6902], ["O", 0.4622, 0.1412, 0.8163], ["Mg", 0.9799, 0.1284, 0.7329], ["O", 0.3621, 0.1274, 0.6463], ["O", 0.7793, 0.0613, 0.9404], ["Mg", 0.9712, 0.7251, 0.8885], ["O", 0.4502, 0.9952, 0.5646], ["O", 0.2893, 0.1654, 0.7445], ["Mg", 0.3114, 0.9733, 0.7534], ["Mg", 0.6456, 0.4243, 0.7768], ["O", 0.3815, 0.6093, 0.7118], ["O", 0.4301, 0.4159, 0.6449], ["Mg", 0.5616, 0.3147, 0.6732], ["Mg", 0.9657, 0.3518, 0.5303], ["O", 0.1459, 0.2334, 0.8167], ["Mg", 0.3287, 0.2875, 0.6205], ["Mg", 0.1689, 0.8929, 0.6789], ["Mg", 0.9469, 0.9971, 0.6599], ["O", 0.5193, 0.6841, 0.6394], ["O", 0.1939, 0.4757, 0.7416], ["Mg", 0.6945, 0.4337, 0.8856], ["O", 0.3228, 0.6292, 0.8179], ["O", 0.0569, 0.8229, 0.6379], ["Mg", 0.4749, 0.5483, 0.8434], ["O", 0.3076, 0.5569, 0.9519], ["O", 0.9293, 0.4857, 0.485], ["Mg", 0.1541, 0.1045, 0.5182], ["O", 0.6996, 0.9509, 0.7478], ["O", 0.9413, 0.1159, 0.6156], ["Mg", 0.3476, 0.5302, 0.7675], ["O", 0.5268, 0.8384, 0.8172], ["O", 0.4535, 0.436, 0.8899], ["O", 0.0958, 0.0471, 0.6915], ["Mg", 0.7694, 0.8616, 0.5219], ["O", 0.0326, 0.4012, 0.5894], ["Mg", 0.4756, 0.2869, 0.8551], ["Mg", 0.9291, 0.137, 0.9118], ["Mg", 0.2858, 0.1283, 0.8306], ["Mg", 0.3546, 0.8022, 0.8328], ["Mg", 0.7353, 0.9371, 0.8959], ["Mg", 0.1723, 0.3016, 0.7615], ["Mg", 0.165, 0.1781, 0.9207], ["Mg", 0.8018, 0.6572, 0.7462], ["O", 0.7982, 0.7373, 0.8009], ["Mg", 0.8118, 0.3585, 0.7225], ["O", 0.7969, 0.384, 0.5545], ["O", 0.3722, 0.3566, 0.9826], ["O", 0.7875, 0.7771, 0.889], ["O", 0.5967, 0.9625, 0.6387], ["Mg", 0.2646, 0.6356, 0.5271], ["O", 0.5446, 0.7201, 0.9637], ["Mg", 0.6823, 0.6526, 0.6083]]}, "definitions": "The barrier for holes is the channel's valence edge less the insulator's, and that for electrons is the insulator's conduction edge less the channel's. By our own rule, the glass's valence edge passes over one filled level for every 20 anions, which in oxides usually puts it 0.2 to 0.7 eV under the highest, and with nitrogen can put it further. Its conduction edge passes over up to as many empty levels that are spread over fewer than ten atoms.", "run_times": ["r²SCAN and HSE06 on the channel's crystal in our DFT code (8 atoms): 40 s on 16 vCPUs (AMD EPYC).", "melt, quench and vibrations of the glass with PET-MAD, 6 runs (132 atoms): 2,167 to 2,276 s each on 4 vCPUs (AMD EPYC).", "r²SCAN relaxation of the glass in our DFT code, 6 runs (132 atoms): 111 to 925 s each on 16 vCPUs (AMD EPYC, Intel Xeon).", "levels of the glass in our DFT code, once with HSE06 and twice with dielectric-dependent PBE0, 6 runs (132 atoms): 323 to 548 s each on 16 vCPUs (AMD EPYC).", "melt and quench of the insulator on the channel with PET-MAD, 10 runs (256 atoms): 712 to 1,393 s each on 16 vCPUs (AMD EPYC, Intel Xeon).", "r²SCAN relaxation of the stack in our DFT code, 10 runs (256 atoms): 163 to 474 s each on 16 vCPUs (AMD EPYC, Intel Xeon)."]}